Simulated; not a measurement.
{"formula": "Zr2Co3Pt3", "space_group": "Pmmm", "property": "electric field gradients and quadrupole couplings", "method": {"name": "r²SCAN", "program": "dft", "known_error": "These runs use the DFT code's usual PAW data, as the ground state did."}, "notes": ["The gradients are for atoms at rest. Vzz is the tensor's principal value of largest size. A coupling is the size of eQVzz/h, for the isotope's tabulated quadrupole moment Q (Stone, IAEA, INDC(NDS)-0833, 2021). A site's number counts its element's sites in the structure's order.", "Spin–orbit coupling is left out, which can move the gradients at and beside Pt. In our tests it moved some heavy elements' by next to nothing, and Bi's in Bi₂Se₃ by over half.", "The gradients are those of the magnetic state, whose order, uneven filling of the orbitals or slight distortion can give a site a gradient or an asymmetry that the structure's symmetry forbids. Where it makes a site's atoms differ, the largest is given. An NQR line leaves out the hyperfine field of that order, which would split it.", "The remaining notes are on the crystal's structure and ground state.", "r²SCAN puts the magnetic metals Cr, Fe and Co too low in energy beside many of their compounds, so one that has been made can seem unstable, most of all where that element is among its competing phases.", "r²SCAN can give a metal moments that are too large, or that the real one lacks, and can choose the wrong order."], "caution": "Some of these results are doubtful; see the notes after them.", "values": {"sites": {"Zr": {"Vzz_1e21_V_per_m2": 1.57, "asymmetry": 0.96, "isotope": "91Zr", "quadrupole_coupling_size_MHz": 6.68, "highest_NQR_line_MHz": 1.78}, "Co1": {"Vzz_1e21_V_per_m2": 3.47, "asymmetry": 0.42, "isotope": "59Co", "quadrupole_coupling_size_MHz": 35.2, "highest_NQR_line_MHz": 7.41}, "Co2": {"Vzz_1e21_V_per_m2": 2.88, "asymmetry": 0.32, "isotope": "59Co", "quadrupole_coupling_size_MHz": 29.3, "highest_NQR_line_MHz": 6.21}, "Co3": {"Vzz_1e21_V_per_m2": -3.22, "asymmetry": 0.02, "isotope": "59Co", "quadrupole_coupling_size_MHz": 32.7, "highest_NQR_line_MHz": 7.0}, "Pt1": {"Vzz_1e21_V_per_m2": -6.69, "asymmetry": 0.54, "Vzz_axis": "along b"}, "Pt2": {"Vzz_1e21_V_per_m2": -9.17, "asymmetry": 0.11, "Vzz_axis": "along c"}}}, "structure": {"cell": {"a": 3.906, "b": 3.894, "c": 7.74}, "sites": [["Zr", "2q", 0, 0, 0.2394], ["Co", "1b", 0.5, 0, 0], ["Co", "1e", 0, 0.5, 0], ["Co", "1g", 0, 0.5, 0.5], ["Pt", "1d", 0.5, 0, 0.5], ["Pt", "2t", 0.5, 0.5, 0.2427]], "relaxed_in": "r²SCAN", "starting_structure": "a guess, made by putting other elements into a known structure and scaling its cell"}, "ground_state": {"method": "r²SCAN", "program": "dft", "energy_above_hull_meV_per_atom": 99, "magnetic_order": "ferromagnetic"}, "notes_on_the_results": {"notes": ["By Löwdin's projections in the DFT code, Pt1's d orbitals hold 8.96 electrons, and dxy + dx²−y² − (dxz + dyz)/2 − dz² is −0.02, with z along the axis of Vzz; Pt2's d orbitals hold 8.94 electrons, and dxy + dx²−y² − (dxz + dyz)/2 − dz² is −0.03, with z along the axis of Vzz. These counts move charge from anions to cations, so they compare only between sites with like neighbours, and to about 0.03 electron. A positive imbalance makes Vzz more positive, but uneven p orbitals, which aren't counted, often outweigh it.", "The gradient at Pt1 and Pt2 is what is left of large parts that cancel.", "At Zr, Co1, Co2 and Co3, a coarser mesh of k-points may change the gradient by up to a quarter, or by 0.04 × 10²¹ V/m² where it is small.", "We haven't compared a gradient at Pt1 and Pt2 with measurement, so the known error doesn't cover it.", "Where the asymmetry is near 1, Vzz's sign and axis say little."]}, "run_times": {"this_property": ["r²SCAN single point with electric field gradients (8 atoms, 3,328 k-points, spin-polarised): 2.7 min on 16 vCPUs (Intel Xeon).", "r²SCAN single point with electric field gradients on a coarser k-mesh as a check (8 atoms, 1,568 k-points, spin-polarised): 46 s on 16 vCPUs (Intel Xeon).", "r²SCAN single point (8 atoms, 800 k-points, spin-polarised): 50 s on 16 vCPUs (AMD EPYC).", "Together these used 68 vCPU-minutes."]}}